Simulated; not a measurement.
{"formula": "Cs3Bi2Br9", "space_group": "P-3m1", "property": "relaxed structure and ground state", "method": {"name": "MS2", "program": "VASP 6.6.1", "in_general": "The crystal is relaxed with density functional theory in VASP, a plane-wave PAW code, using MS2, a meta-GGA functional, with spin. DFT starts from a learned potential's guess (PET-MAD or PET-OMat) where that lies near the starting structure, and from the starting structure too where the guess goes far. A few collinear magnetic orders are tried wherever a moment survives, and the relaxation keeps the starting symmetry unless such an order lowers it. All this is at 0 K, for perfectly ordered crystals, without zero-point energy, spin–orbit coupling, a Hubbard U or long-range dispersion forces. VASP gives the energies, forces and stresses, and our own optimiser moves the atoms and the cell, with the stress corrected for the finite cutoff. In our tests, runs on one structure settled in states up to 0.17 eV per atom apart, and volumes were up to 8% too small.", "caveats": ["Spin–orbit coupling, which is left out, may narrow this gap. In our tests on 266 insulators with bismuth, pooled over methods from PBE and r²SCAN to hybrids and G₀W₀, it took 0.45 eV off the gap in the median, and up to 1.7."]}, "structure": {"cell": {"a": 8.047, "c": 9.938}, "sites": [["Cs", "1a", 0, 0, 0], ["Cs", "2d", "1/3", "2/3", 0.3391], ["Bi", "2d", "1/3", "2/3", 0.8127], ["Br", "3e", 0.5, 0, 0], ["Br", "6i", 0.1682, 0.8318, 0.6642]], "relaxed_in": "MS2", "starting_structure": "a measured one from the Crystallography Open Database", "before_relaxation": {"space_group": "P-3m1", "cell": {"a": 7.972, "c": 9.867}, "sites": [["Cs", "1a", 0, 0, 0], ["Cs", "2d", "1/3", "2/3", 0.3331], ["Bi", "2d", "1/3", "2/3", 0.8082], ["Br", "3e", 0.5, 0, 0], ["Br", "6i", 0.1676, 0.8324, 0.6606]]}}, "values": {"volume_Å3_per_atom": 39.8, "density_g_per_cm3": 4.58, "formation_energy_eV_per_atom": -1.31, "band_gap_eV": 2.74, "least_direct_gap_eV": 2.74, "magnetic_order": "none"}, "measured": ["Measured at an unlisted temperature: a = 7.972 Å and c = 9.867 Å (Lazarini, Acta Crystallographica B 33, 2961, 1977; COD 2106376). The relaxed volume is 2.6% larger. In the measured cell, the relaxed fractional coordinates put every atom within 0.06 Å of its measured place."], "notes_on_the_results": {"notes": ["Relaxed Cs₃Bi₂Br₉: space group P-3m1, 14 atoms in the primitive cell, 39.80 Å³ per atom, 4.58 g/cm³", "Neighbours: Cs1 has 12 Br (6 at 4.02 and 6 at 4.08 Å) [CsBr₁₂ cuboctahedron]. Cs2 has 12 Br (3 at 3.97, 6 at 4.02 and 3 at 4.09 Å) [CsBr₁₂ cuboctahedron]. Bi has 6 Br (3 at 2.73 and 3 at 2.98 Å) [BiBr₆ octahedron, angles 85 to 94°]. Br1 has 2 Bi at 2.98 Å (180° apart) and 4 Cs (2 at 4.02 and 2 at 4.09 Å). Br2 has 1 Bi at 2.73 Å and 4 Cs (1 at 3.97, 2 at 4.02 and 1 at 4.08 Å).", "Formation energy: −1.310 eV per atom, from bcc Cs (space group Im-3m), rhombohedral Bi (space group R-3m) and solid Br₂ (space group Cmce).", "Magnetism: no moments survive from a start with parallel spins.", "Band gap (MS2): 2.74 eV, direct, at Γ. Spin–orbit coupling, which is left out, may narrow this gap. In our tests on 266 insulators with bismuth, pooled over methods from PBE and r²SCAN to hybrids and G₀W₀, it took 0.45 eV off the gap in the median, and up to 1.7."]}, "run_times": {"this_calculation": ["VASP, MS2 single point (14 atoms, 18 k-points, spin-polarised, light settings): 7.1 min on 4 vCPUs (AMD EPYC).", "The learned potential PET-OMat, finite-difference Hessian to precondition DFT's relaxation, 2 runs (14 atoms): 11 to 12 s each on 4 vCPUs (AMD EPYC).", "VASP, MS2 relaxation, 2 runs (14 atoms, 3 steps): 2.9 min (36 k-points) and 3.6 min (18 k-points) on 16 vCPUs.", "VASP, MS2 single point with band energies, 2 runs (14 atoms, 18 k-points): 3.0 min (bands at 5 k-points) and 7.2 min (bands at 55 k-points) on 16 vCPUs (AMD EPYC).", "Together these used 5.0 vCPU-hours."]}}